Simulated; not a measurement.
{"formula": "La2MgO4", "space_group": "Cmce", "property": "band gap under pressure", "method": {"name": "r²SCAN, from cells of slightly less and more volume with the shape and atoms relaxed, at 0 K", "program": "dft", "known_error": "In our tests of r²SCAN on nine mostly stiff crystals without moments, the gap's dE/d ln V was on average 1.0 eV from the measured one and its dE/dP 7 meV per GPa, though a soft crystal's error per GPa can be many times that."}, "notes": ["The remaining notes are on the crystal's structure and ground state.", "The gap in r²SCAN is typically 20 to 30% too narrow, by our tests."], "values": {"gap_slope_with_pressure_meV_per_GPa": -49.3, "gap_slope_with_log_volume_eV": 6.21, "least_direct_gap_slope_with_log_volume_eV": 6.21, "hydrostatic_bulk_modulus_GPa": 126}, "structure": {"cell": {"a": 5.51, "b": 12.469, "c": 5.601}, "sites": [["La", "8f", 0, 0.1375, 0.4891], ["Mg", "4a", 0, 0, 0], ["O", "8e", 0.25, 0.4861, 0.25], ["O", "8f", 0, 0.1776, 0.0559]], "relaxed_in": "r²SCAN", "starting_structure": "a calculated one from the Alexandria database"}, "ground_state": {"method": "r²SCAN", "program": "dft", "energy_above_hull_meV_per_atom": 35, "band_gap_eV": 3.63, "magnetic_order": "none"}, "notes_on_the_results": {"notes": ["With 2% less and more volume (steps of 0.02 in ln V), and the shape and atoms relaxed, the pressure changes by +2.62 and −2.41 GPa, which is a bulk modulus of 126 GPa. Each 1% of volume changes a by 0.37%, b by 0.17% and c by 0.45%.", "The r²SCAN gap changes by −131 meV when squeezed and by +117 meV when stretched, so dE/d ln V is 6.21 eV and dE/dP is −49.3 meV per GPa.", "The gap stays direct, so the least direct gap has nearly the same slope."]}, "run_times": {"this_property": ["r²SCAN relaxation in a fixed cell, 6 runs (14 atoms, 200 k-points): from 10 s (2 steps) to 19 s (5 steps) on 16 vCPUs (AMD EPYC), summing to 82 s.", "r²SCAN single point with band energies, 3 runs (14 atoms, 48 k-points): from 10 s (bands at 34 k-points) to 12 s (bands at 53 k-points) on 4 vCPUs (AMD EPYC), summing to 33 s.", "Together these used 24 vCPU-minutes."]}}